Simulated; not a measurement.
{"material": "amorphous SiO₂/largely crystalline HfO₂ with an oxide layer of 75% Mo and 25% P", "family": "dipole layers between amorphous silica and largely crystalline hafnia", "design": {"dopant": "Mo", "codopant": "P", "share": 25}, "added_cations_1e14_per_cm2": {"Mo": 5.44, "P": 1.81}, "method": "Learned potentials made this structure. NEP89 quenched the two films, and PET-MAD relaxed them, and then, with every mass set to 25 u, melted the middle of the stack at 5000 K, held it at 3200 K for 4.5 ps, cooled it to 1400 K in 9 ps and then to 100 K, and relaxed it. r²SCAN at 500 eV (PAW, Γ point, dipole correction) then relaxed it for up to 12 steps, towards 0.12 eV/Å. Atoms tagged 0 stayed where the potentials put them, and those tagged 2 moved as one body. The undoped stacks' and crystalline oxides' values were calculated beforehand in the DFT code, with the same PAW files. A threshold shift is the vacuum step of a blank, which is the same stack with a layer of HfO₂, less this stack's. In trials with P alone, no chain of bonds joined the silica to the hafnia in 3 of 16 cells. The shift of such a cell is that of two separate faces with the oxide between them, and not of a bonded gate stack.", "check_against_measurements": "This method missed its check: for six elements, differences between mean shifts were 0.32 V off, where 0.25 was allowed and predicting no change gives 0.44. That supports a large change's direction, and not its size. The other quantities are unchecked. No measured shift was compared for Mo. No measured shift was compared for P.", "limits": "There is no silicon channel, gate metal or fixed charge, and the layer was put at the interface by hand. The potentials have no explicit long-range electrostatics. PET-MAD's energies favour large dipoles more than r²SCAN's do, so it probably exaggerates differences between layers. The slab's free faces can set its gap. The melt's height is fixed by an assumed volume for each oxide, which the added thickness mostly repeats.", "note": "This is one small glass. Its step scatters from glass to glass by 0.6 to 1.2 V, depending on the layer, so only the mean of many is a prediction. A state's shares are as the DFT code divides it among the atoms, and another division would give other shares.", "zero_of_the_shifts": "The blank only adds HfO₂ to HfO₂, which should shift nothing, yet its vacuum step lies 0.26 ± 0.05 V from that of the stack with no layer, for an unknown cause. So the zero of these shifts is unsure by about that much, and those from the blank were mostly more negative than the measured ones. This layer's mean shift is negative from the blank and positive from the stack with no layer, so the calculation doesn't show which way it moves a threshold.", "left_out_of_the_mean_because": "the gap was under 0.2 eV", "r2SCAN": {"vacuum_step_hafnia_less_silica_eV": -3.118, "slab_gap_eV": 0.035, "highest_filled_state_shares": {"O": 0.94, "Si": 0.05, "Hf": 0.0, "P": 0.0, "Mo": 0.0}, "lowest_empty_state_shares": {"O": 0.35, "Si": 0.0, "Hf": 0.05, "P": 0.0, "Mo": 0.6}, "threshold_shift_V": 1.222, "largest_force_left_eV_per_angstrom": 0.078, "dopants": {"Mo": {"effective_coordination_number": 4.29, "oxygen_bond_angstrom": 1.804, "share_of_its_oxygens_on_Si": 0.12, "share_of_its_oxygens_on_Hf": 0.56}, "P": {"effective_coordination_number": 3.93, "oxygen_bond_angstrom": 1.539, "share_of_its_oxygens_on_Si": 0.25, "share_of_its_oxygens_on_Hf": 0.5}}, "Si_O_Si_bridges": 45, "oxygens_on_one_Si": 6, "O_O_bonds": 0}, "structure_from_the_learned_potentials": {"cell_angstrom": [10.5, 10.5, 31.0], "elements": "O O O O Si Si O Si Si Si Si O O Si O O O O Si O O O Si O O O Si Si O Si Si Si Si O O O O Si O O O Si O Si O O O O Si O O O O O O Si Si O Si O O O O O Si O O O O Si O O Hf O O O O O O O O O O O O O O Hf O Hf O Hf O O Hf O O O O O Hf Hf O Hf O O O O O Hf O Hf Hf Hf O Hf O Hf O Hf O O O O O O Hf Hf Hf O Hf O O O Hf Hf Hf O O O O Hf Hf O O O O P O O P O O O O Mo O O O Mo O Mo O O O O O Mo O Mo O Mo O O O", "tags": "1110011010111111010010010010010001010111011110111000001101001110101001011121111211222112221122121211212122222221122212121212111222121121211211121111111111111111111111111111111", "positions_angstrom": [[1.381, 0.617, 11.518], [6.858, 2.685, 18.079], [10.236, 4.614, 9.336], [1.158, 9.436, 7.447], [10.282, 9.322, 8.253], [4.831, 6.653, 12.956], [1.569, 8.47, 11.52], [3.871, 9.848, 6.761], [0.928, 2.139, 11.553], [7.702, 5.45, 6.713], [4.366, 0.013, 9.557], [3.552, 7.304, 10.222], [1.455, 2.852, 10.191], [6.407, 8.762, 13.758], [3.736, 7.838, 12.73], [9.801, 2.157, 11.617], [6.388, 6.367, 6.514], [10.06, 9.65, 12.543], [8.786, 3.986, 9.106], [4.925, 8.612, 6.591], [1.362, 5.276, 11.285], [4.45, 1.598, 9.083], [5.206, 7.167, 7.274], [5.803, 9.413, 12.423], [5.641, 7.363, 8.839], [8.546, 9.056, 5.673], [2.68, 5.742, 14.727], [4.771, 2.083, 7.57], [7.656, 3.997, 5.978], [1.217, 4.435, 9.904], [1.164, 9.407, 5.835], [3.706, 4.853, 8.17], [9.131, 0.048, 6.076], [4.763, 4.986, 9.39], [3.899, 6.18, 7.234], [8.082, 3.717, 10.551], [9.299, 10.493, 7.706], [8.768, 3.359, 11.978], [5.932, 10.186, 9.839], [4.01, 5.554, 13.842], [9.624, 7.906, 7.793], [8.683, 10.291, 13.014], [0.114, 7.237, 16.902], [6.814, 9.582, 11.078], [7.551, 8.231, 10.787], [0.422, 7.996, 5.427], [3.621, 9.915, 10.871], [5.45, 6.165, 11.543], [4.947, 6.476, 10.028], [3.931, 3.467, 7.338], [6.352, 2.299, 7.437], [4.395, 0.877, 6.526], [0.125, 0.099, 5.37], [2.744, 9.601, 5.577], [5.7, 9.345, 15.158], [0.578, 9.709, 11.311], [9.46, 7.758, 6.157], [9.679, 4.575, 12.588], [7.792, 2.586, 6.784], [8.871, 6.288, 5.937], [8.698, 3.098, 15.44], [7.814, 0.244, 11.72], [6.064, 7.186, 13.857], [8.246, 1.367, 5.794], [3.155, 8.418, 11.325], [8.867, 2.793, 7.995], [1.401, 3.133, 12.768], [2.251, 5.004, 8.868], [7.91, 5.144, 8.318], [0.802, 4.665, 12.673], [3.472, 9.816, 8.349], [10.46, 9.573, 9.828], [8.544, 3.787, 17.389], [0.465, 9.457, 21.642], [1.44, 9.489, 25.627], [7.131, 7.543, 16.664], [3.208, 2.58, 21.889], [0.675, 7.483, 19.986], [8.244, 5.796, 18.245], [6.683, 5.991, 25.63], [3.138, 9.473, 21.92], [4.375, 2.809, 16.32], [1.755, 7.739, 23.811], [9.498, 9.494, 25.578], [9.494, 5.998, 25.585], [8.429, 9.492, 22.006], [8.478, 2.516, 21.962], [5.535, 0.741, 25.199], [4.285, 4.248, 23.617], [8.127, 5.994, 24.108], [5.662, 9.583, 21.887], [4.543, 7.864, 21.549], [4.285, 0.741, 23.612], [7.01, 4.243, 23.814], [6.984, 6.245, 20.107], [7.01, 0.742, 23.814], [3.272, 4.56, 20.123], [4.241, 6.001, 25.575], [8.488, 5.854, 21.698], [8.412, 0.724, 20.078], [5.539, 4.243, 25.202], [4.443, 0.772, 21.482], [7.009, 7.743, 23.817], [2.208, 2.72, 20.057], [1.758, 0.741, 23.81], [9.537, 0.742, 23.624], [9.497, 2.492, 25.579], [6.684, 9.493, 25.63], [1.755, 4.245, 23.805], [2.873, 9.49, 24.094], [4.242, 9.494, 25.567], [9.834, 0.663, 21.516], [1.884, 9.369, 20.142], [0.292, 0.741, 25.205], [9.536, 4.245, 23.625], [5.534, 7.742, 25.203], [0.545, 5.936, 21.815], [0.293, 4.242, 25.206], [8.37, 7.88, 20.074], [0.29, 7.74, 25.209], [0.5, 2.29, 21.2], [1.439, 5.987, 25.628], [3.093, 7.637, 20.134], [1.44, 2.494, 25.621], [5.632, 6.131, 21.724], [5.704, 2.449, 21.817], [7.131, 2.44, 20.319], [2.875, 5.992, 24.097], [8.125, 9.493, 24.106], [4.242, 2.493, 25.566], [9.77, 4.123, 21.34], [6.684, 2.492, 25.626], [2.798, 0.69, 20.117], [5.871, 7.977, 19.974], [8.127, 2.492, 24.105], [9.742, 7.695, 21.496], [2.874, 2.494, 24.092], [5.892, 0.728, 19.987], [7.486, 9.777, 18.139], [9.537, 7.739, 23.624], [3.052, 6.061, 21.984], [4.73, 4.261, 21.558], [7.084, 9.563, 20.413], [4.284, 7.741, 23.614], [8.908, 1.051, 14.045], [1.31, 5.587, 13.886], [9.9, 9.824, 16.704], [7.023, 6.123, 17.283], [1.827, 2.445, 18.054], [9.296, 1.766, 17.635], [7.902, 2.184, 14.51], [0.139, 10.408, 19.342], [6.667, 1.642, 15.122], [2.645, 7.132, 15.602], [2.599, 4.595, 15.89], [1.429, 3.333, 16.558], [7.956, 9.14, 13.914], [7.158, 4.987, 16.284], [4.231, 2.531, 19.033], [1.748, 7.398, 17.231], [2.021, 8.963, 18.026], [1.886, 6.016, 20.472], [8.794, 3.647, 19.644], [10.487, 4.275, 17.015], [1.048, 2.187, 15.409], [5.862, 6.044, 18.256], [4.682, 8.255, 17.467], [5.162, 2.088, 17.609], [2.118, 6.08, 18.388], [9.304, 0.08, 18.07], [0.872, 4.448, 19.978], [5.978, 9.137, 16.923], [5.125, 0.285, 17.34], [6.303, 4.292, 20.246], [7.671, 2.969, 13.131]]}, "structure_after_r2SCAN": {"cell_angstrom": [10.5, 10.5, 31.0], "elements": "O O O O Si Si O Si Si Si Si O O Si O O O O Si O O O Si O O O Si Si O Si Si Si Si O O O O Si O O O Si O Si O O O O Si O O O O O O Si Si O Si O O O O O Si O O O O Si O O Hf O O O O O O O O O O O O O O Hf O Hf O Hf O O Hf O O O O O Hf Hf O Hf O O O O O Hf O Hf Hf Hf O Hf O Hf O Hf O O O O O O Hf Hf Hf O Hf O O O Hf Hf Hf O O O O Hf Hf O O O O P O O P O O O O Mo O O O Mo O Mo O O O O O Mo O Mo O Mo O O O", "tags": "1110011010111111010010010010010001010111011110111000001101001110101001011121111211222112221122121211212122222221122212121212111222121121211211121111111111111111111111111111111", "positions_angstrom": [[1.399, 0.604, 11.522], [6.957, 2.693, 18.042], [10.235, 4.599, 9.36], [1.158, 9.436, 7.447], [10.282, 9.322, 8.253], [4.865, 6.634, 12.915], [1.598, 8.46, 11.526], [3.871, 9.848, 6.761], [0.944, 2.124, 11.547], [7.702, 5.45, 6.713], [4.381, 0.011, 9.544], [3.561, 7.278, 10.234], [1.475, 2.85, 10.198], [6.449, 8.719, 13.697], [3.774, 7.827, 12.726], [9.815, 2.141, 11.615], [6.388, 6.367, 6.514], [10.095, 9.63, 12.545], [8.786, 3.986, 9.106], [4.925, 8.612, 6.591], [1.369, 5.26, 11.298], [4.45, 1.598, 9.083], [5.206, 7.167, 7.274], [5.841, 9.389, 12.385], [5.641, 7.363, 8.839], [8.546, 9.056, 5.673], [2.734, 5.695, 14.677], [4.771, 2.083, 7.57], [7.656, 3.997, 5.978], [1.223, 4.431, 9.905], [1.164, 9.407, 5.835], [3.706, 4.853, 8.17], [9.131, 0.048, 6.076], [4.765, 4.974, 9.389], [3.899, 6.18, 7.234], [8.079, 3.698, 10.554], [9.299, 10.493, 7.706], [8.777, 3.34, 11.97], [5.948, 10.176, 9.821], [4.045, 5.508, 13.77], [9.624, 7.906, 7.793], [8.715, 10.264, 12.997], [0.216, 7.235, 16.82], [6.856, 9.584, 11.04], [7.651, 8.268, 10.777], [0.422, 7.996, 5.427], [3.653, 9.903, 10.868], [5.506, 6.174, 11.512], [4.96, 6.465, 10.009], [3.931, 3.467, 7.338], [6.352, 2.299, 7.437], [4.395, 0.877, 6.526], [0.125, 0.099, 5.37], [2.744, 9.601, 5.577], [5.714, 9.279, 15.107], [0.605, 9.693, 11.301], [9.46, 7.758, 6.157], [9.68, 4.545, 12.613], [7.792, 2.586, 6.784], [8.871, 6.288, 5.937], [8.749, 3.063, 15.43], [7.829, 0.249, 11.734], [6.102, 7.149, 13.828], [8.246, 1.367, 5.794], [3.18, 8.411, 11.318], [8.867, 2.793, 7.995], [1.4, 3.111, 12.78], [2.251, 5.004, 8.868], [7.91, 5.144, 8.318], [0.801, 4.641, 12.675], [3.472, 9.816, 8.349], [10.473, 9.569, 9.832], [8.64, 3.798, 17.334], [0.586, 9.46, 21.604], [1.574, 9.484, 25.571], [7.205, 7.539, 16.626], [3.325, 2.57, 21.839], [0.79, 7.498, 19.951], [8.326, 5.803, 18.198], [6.817, 5.986, 25.573], [3.261, 9.465, 21.87], [4.479, 2.819, 16.29], [1.889, 7.733, 23.754], [9.632, 9.489, 25.521], [9.628, 5.993, 25.528], [8.542, 9.499, 21.949], [8.59, 2.499, 21.91], [5.669, 0.736, 25.142], [4.419, 4.243, 23.561], [8.261, 5.989, 24.052], [5.778, 9.58, 21.832], [4.653, 7.844, 21.489], [4.419, 0.736, 23.556], [7.145, 4.238, 23.758], [7.107, 6.232, 20.067], [7.144, 0.737, 23.757], [3.386, 4.549, 20.074], [4.375, 5.996, 25.519], [8.594, 5.852, 21.662], [8.516, 0.719, 20.017], [5.673, 4.237, 25.145], [4.554, 0.762, 21.417], [7.143, 7.738, 23.76], [2.317, 2.722, 20.002], [1.892, 0.736, 23.754], [9.671, 0.737, 23.567], [9.631, 2.487, 25.522], [6.818, 9.488, 25.574], [1.89, 4.24, 23.748], [3.007, 9.485, 24.038], [4.376, 9.488, 25.511], [9.944, 0.649, 21.451], [1.994, 9.35, 20.079], [0.426, 0.735, 25.148], [9.67, 4.24, 23.568], [5.669, 7.737, 25.146], [0.645, 5.93, 21.756], [0.427, 4.236, 25.149], [8.492, 7.874, 20.024], [0.424, 7.734, 25.152], [0.61, 2.268, 21.154], [1.573, 5.982, 25.572], [3.211, 7.632, 20.082], [1.574, 2.489, 25.565], [5.759, 6.12, 21.68], [5.813, 2.434, 21.762], [7.24, 2.435, 20.274], [3.01, 5.987, 24.04], [8.259, 9.488, 24.05], [4.376, 2.488, 25.51], [9.895, 4.114, 21.282], [6.818, 2.487, 25.569], [2.907, 0.676, 20.071], [5.993, 7.958, 19.938], [8.261, 2.487, 24.048], [9.874, 7.692, 21.434], [3.008, 2.489, 24.036], [6.0, 0.714, 19.925], [7.589, 9.773, 18.061], [9.672, 7.734, 23.568], [3.192, 6.048, 21.934], [4.837, 4.258, 21.498], [7.19, 9.551, 20.358], [4.418, 7.736, 23.558], [8.954, 1.008, 14.056], [1.329, 5.546, 13.903], [10.018, 9.846, 16.647], [7.101, 6.119, 17.24], [1.934, 2.428, 18.014], [9.412, 1.776, 17.63], [7.954, 2.139, 14.503], [0.225, 10.37, 19.296], [6.74, 1.592, 15.164], [2.751, 7.073, 15.574], [2.696, 4.535, 15.834], [1.506, 3.314, 16.523], [7.982, 9.121, 13.908], [7.234, 4.989, 16.241], [4.353, 2.502, 18.995], [1.845, 7.375, 17.186], [2.134, 8.948, 17.967], [2.005, 6.003, 20.416], [8.894, 3.664, 19.605], [10.576, 4.278, 16.977], [1.07, 2.163, 15.4], [5.943, 6.039, 18.214], [4.803, 8.257, 17.484], [5.277, 2.079, 17.557], [2.195, 6.062, 18.354], [9.402, 0.077, 18.016], [0.987, 4.416, 19.948], [6.064, 9.137, 16.856], [5.2, 0.281, 17.28], [6.407, 4.283, 20.199], [7.695, 2.915, 13.14]]}, "run_times": ["melt and quench of 2 cells with the learned potential PET-MAD, 64 runs (175 atoms): 2,249 to 5,786 s each on 4 vCPUs (AMD EPYC, Intel Xeon).", "r²SCAN relaxation, 127 runs (175 atoms): 171 to 1,363 s each on 16 vCPUs (AMD EPYC, Intel Xeon).", "HSE06 single point, 3 runs (175 atoms): 626 to 751 s each on 16 vCPUs (AMD EPYC).", "r²SCAN relaxation (175 atoms): 1,046 s on 16 vCPUs (Intel Xeon)."]}